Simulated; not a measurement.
{"property": "core-level binding energies and their shifts (XPS)", "surface": "bare amorphous InGaZnO₄", "species": "ClF3 (chlorine trifluoride), adsorbed whole. 1 of its F is bonded to 1 Zn of the surface.", "structure_from": "r²SCAN+rVV10 in our DFT code relaxed it, after a search with a learned potential. It's the lowest structure found in which the adsorbate stays whole, but the search also met a lower product of a reaction. In that functional it lies at -1.30 eV from the clean slab and the free adsorbate.", "series": ["Core levels after adsorption of fluorinating gases on bare amorphous InGaZnO₄, changing the gas", "Core levels after adsorption of the compounds MF3 on bare amorphous InGaZnO₄, changing the central atom M"], "slab": "The slab was cut from a glass that the learned potential PET-MAD-S 1.6 quenched from the melt, and that r²SCAN+rVV10 relaxed to zero stress. Its lower part is held, and carries three split water molecules. That potential placed the water, and annealed the slab, and r²SCAN+rVV10 then chose among several forms. Here its cell has 51 O, 12 Zn, 12 In, 12 Ga, 6 H, Cl and 3 F in all, on 1.16 nm², which makes 0.86 of the added species per nm². This is one patch of 1.2 nm² of one glass, whose sites differ from each other and from other patches'.", "definition": "A binding energy is the energy that takes one electron out of that atom's core shell, with the other electrons relaxed and the nuclei held, as in the main line of an X-ray photoelectron spectrum (XPS). It counts from the clean face's vacuum level, with the substrate's own lines held where they are on the clean face, as spectra are aligned in practice. A measured spectrum counts from the sample's Fermi level, and so lies several eV lower, so it's the distances between the lines here, the substrate's included, that compare with one. A shift is this line less the other, so that a positive one is a higher binding energy. Its initial-state part is the change in the depth of the shell's Kohn–Sham level without a hole, and its final-state part is the rest, which is negative where the hole is better screened. Satellites, multiplets and vibrations are left out.", "method": "Plane-wave PAW DFT in VASP 6.6.1, in r²SCAN, HSE06 and PBEsol, all on that one structure, with a cutoff of 450 eV, real-space projectors, Gaussian smearing of 0.05 eV, the Γ point, and the Coulomb kernel cut off across the vacuum. The PAW files are O, Zn, In_d, Ga_d, H, Cl_GW and F. Each energy is the difference of two self-consistent total energies, with and without the hole (ΔSCF). The hole is spherical and has no spin, and the rest of the core is frozen. The runs have no spin. The electron leaves the slab. Our own classical correction turns the thin slab, with a hole in every cell, into a thick solid with one hole. It treats the hole as a charge in a layered dielectric (after Komsa and Pasquarello, Phys. Rev. Lett. 110, 095505, 2013), whose permittivity is the slab's own answer to a field in r²SCAN. With a hole the bands' fillings are held, with few or no empty bands, so VASP's warnings of too few bands and of their order are expected. The energy is minimised until a step gains under 3 meV, or for at most 16 steps (twice, if those still gain over 30), in PBEsol from the ground state's orbitals, and then in each other functional from the last one's. That aims at the state which grows out of the ground state, though where the hole pulls an empty level down, electrons can drift into it. Charges are Bader's, from critic2, and count the hole's own. They're only a rough guide to a shift, since a hole makes its atom's basin swell, and the border between two atoms of one element moves easily. So a species' gain of Bader electrons overstates what the hole draws from the slab, most of all where its atom is bonded to the surface. A bond here is a distance within about 0.4 Å of the sum of two covalent radii.", "scale": "The calculation gives only differences, so each functional is made to match one measured line of each element, which no shift depends on: F 1s at 694.31 eV in HF gas (as given by Beach, 1985); Cl 2p3/2 at 207.39 eV in HCl gas (as given by Beach, 1985); Zn 2p3/2 at 1021.8 eV from the Fermi level in zinc (as given by the X-Ray Data Booklet), with HSE06 made to match r²SCAN on ZnMe2 gas instead; Ga 2p3/2 at 1116.4 eV from the Fermi level in gallium (as given by the X-Ray Data Booklet), with HSE06 made to match r²SCAN on GaMe3 gas instead; In 3d5/2 at 443.9 eV from the Fermi level in indium (as given by the X-Ray Data Booklet), with HSE06 made to match r²SCAN on InMe3 gas instead; O 1s at 539.9 eV in H2O gas (as given by Ozaki et al., 2016). ", "known_errors": "Our lab check was on OH, water and small molecules on oxides, half of them on TiO₂. r²SCAN missed 14 measured shifts between two lines of one element in one sample by 0.30 eV on average, or 11% of their mean size (HSE06 by 0.31 eV and PBEsol by 0.29 eV), and by 1.1 at most, and had the right sign in 14 of the 14 of 0.2 eV or more. It missed 4 distances between lines of unlike elements by 0.34 eV on average, or 0.16% (HSE06 by 0.26 eV and PBEsol by 0.53 eV), and by 0.5 at most. That met our own marks. It had no case like this one, with such a species on this sort of substrate, so these values' errors may be larger. The scale of Zn, Ga and In is set in a metallic crystal, and carries over to other materials less well. On such scales r²SCAN's binding energies of gases were off from measurements by -0.1 to +0.1 eV for Sn, -1.2 to -0.3 eV for Ti, -1.1 to -0.3 eV for Cr, +0.3 to +0.4 eV for Fe and +0.2 to +0.9 eV for Co (at most 0.3%), and no other element was tested. A distance between such a line and another element's has that error too, and shifts between like compounds should be surer. On the molecules by which we chose the PAW files, r²SCAN's shifts differed on average from those of all-electron PySCF, whose whole core relaxes, by 0.03 eV for F (3%; 8 molecules; 0.01 eV in the final-state part alone), 0.09 eV for Cl (3%; 7 molecules; 0.03 eV in the final-state part alone), 0.14 eV for Zn (6%; 3 molecules; 0.29 eV in the final-state part alone), 0.04 eV for Ga (2%; 4 molecules; 0.29 eV in the final-state part alone), 0.04 eV for In (2%; 3 molecules; 0.08 eV in the final-state part alone) and 0.03 eV for O (2%; 8 molecules; 0.05 eV in the final-state part alone). In tests on a few insulators and semiconductors, a line moved by 0.03 eV on average and 0.16 at most with the holes twice as far apart, at the same coverage (21 holes, in PBEsol); by 0.03 eV on average and 0.10 at most with a thicker slab (9 holes, in PBEsol); by 0.01 eV on average and 0.08 at most with a finer k-mesh (15 holes, in PBEsol); by 0.03 eV on average and 0.13 at most with a cutoff of 600 eV and exact projectors (9 holes, in r²SCAN). Between our thin slabs of one compound, the distance of the substrate's own lines from each other varies by up to about 0.4 eV (0.7 in SrTiO₃). No shift of a surface species from a free molecule was checked against measurements, and such a one also has the error of the face's vacuum level. The lines are for this coverage, and include the field of the species in the other cells. In three PBEsol tests outside metals, a quarter of the coverage moved a line by 0.14 to 0.37 eV, or 14 to 27% of the species' change to the vacuum level. A line also depends on its structure: bonds 0.02 Å shorter moved one molecule's Hf 4f by 0.22 eV.", "doubts_on_the_structure": ["It counts as whole, but has 1 Cl–F bond stretched by over 18%, and so has gone part of the way to a reaction."], "substrate": {"about": "Its own lines are of a hole on one atom near the clean slab's middle, which is only 5 Å under its outermost atoms, moved by their initial-state shifts to the mean of that element's atoms there.", "binding_energy_eV": {"In 3d5/2": {"r²SCAN": 450.38, "HSE06": 450.5, "PBEsol": 450.19}, "Ga 2p3/2": {"r²SCAN": 1123.01, "HSE06": 1123.15, "PBEsol": 1122.76}, "Zn 2p3/2": {"r²SCAN": 1027.16, "HSE06": 1027.3, "PBEsol": 1027.0}, "O 1s": {"r²SCAN": 536.04, "HSE06": 536.05, "PBEsol": 536.09}}, "standard_deviation_of_those_atoms'_levels_in_r²SCAN_eV": {"In": 0.25, "Ga": 0.2, "Zn": 0.23, "O": 0.27}, "electronic_permittivity_in_the_slab's_middle_in_r²SCAN": 4.2, "change_of_the_vacuum_level_from_the_clean_face's_in_r²SCAN_eV": 0.41}, "lines": [{"line": "F 1s", "atom": "F1", "which_is": "F in ClF3, bonded to Zn of the surface", "atoms_like_it_with_itself": 1, "bond_lengths_ang": {"surface Zn": [1.97]}, "height_over_the_clean_face's_outermost_heavy_atom_ang": -0.1, "binding_energy_eV": {"r²SCAN": 689.76, "HSE06": 689.7, "PBEsol": 689.76}, "shifts": [{"from": "free ClF3's F bonded to Cl (the one at 692.36 eV in r²SCAN, 1.71 Å from its heavy neighbour)", "eV": {"r²SCAN": -2.6, "HSE06": -2.54, "PBEsol": -2.68}, "initial-state_part_in_r²SCAN_eV": -0.72, "final-state_part_in_r²SCAN_eV": -1.88}], "in_r²SCAN": {"bader_charge_without_and_with_the_hole_e": [-0.63, 0.0], "species'_gain_of_bader_electrons_with_the_hole": 0.27, "correction_for_the_hole's_images_already_included_eV": 2.74}}, {"line": "Cl 2p3/2", "atom": "Cl2", "which_is": "Cl in ClF3 (which has no bond to the surface), bonded to 2 F", "atoms_like_it_with_itself": 1, "bond_lengths_ang": {"F": [1.68, 1.68]}, "height_over_the_clean_face's_outermost_heavy_atom_ang": 0.3, "doubt": "Its energy was slow to settle, probably as electrons drifted into a level that the hole pulls down. So every functional's value may include some or all of that transfer, and a measured line may be split, or lie higher. The hole draws much of an electron from the slab, although its species has no bond to the surface. That state may be weak in a spectrum, whose main line would then lie higher.", "binding_energy_eV": {"r²SCAN": 209.46, "HSE06": 210.23, "PBEsol": 209.25}, "shifts": [{"from": "free ClF3's Cl bonded to 3 F", "eV": {"r²SCAN": -3.33, "HSE06": -2.88, "PBEsol": -3.33}, "initial-state_part_in_r²SCAN_eV": -0.46, "final-state_part_in_r²SCAN_eV": -2.87}], "in_r²SCAN": {"bader_charge_without_and_with_the_hole_e": [1.2, 1.11], "species'_gain_of_bader_electrons_with_the_hole": 0.63, "correction_for_the_hole's_images_already_included_eV": 2.63}}, {"line": "F 1s", "atom": "F3", "which_is": "F in ClF3 (which has no bond to the surface), bonded to Cl", "atoms_like_it_with_itself": 1, "bond_lengths_ang": {"Cl": [1.68]}, "height_over_the_clean_face's_outermost_heavy_atom_ang": 2.0, "doubt": "Its energy was slow to settle, probably as electrons drifted into a level that the hole pulls down. So every functional's value may include some or all of that transfer, and a measured line may be split, or lie higher. The hole draws much of an electron from the slab, although its species has no bond to the surface. That state may be weak in a spectrum, whose main line would then lie higher.", "binding_energy_eV": {"r²SCAN": 690.69, "HSE06": 690.81, "PBEsol": 690.64}, "shifts": [{"from": "free ClF3's F bonded to Cl (the one at 694.77 eV in r²SCAN, 1.61 Å from its heavy neighbour)", "eV": {"r²SCAN": -4.08, "HSE06": -4.06, "PBEsol": -4.0}, "initial-state_part_in_r²SCAN_eV": -1.46, "final-state_part_in_r²SCAN_eV": -2.62}], "in_r²SCAN": {"bader_charge_without_and_with_the_hole_e": [-0.4, 0.11], "species'_gain_of_bader_electrons_with_the_hole": 0.51, "correction_for_the_hole's_images_already_included_eV": 2.85}}, {"line": "F 1s", "atom": "F4", "which_is": "F in ClF3 (which has no bond to the surface), bonded to Cl", "atoms_like_it_with_itself": 1, "bond_lengths_ang": {"Cl": [1.68]}, "height_over_the_clean_face's_outermost_heavy_atom_ang": 0.4, "doubt": "Its energy was slow to settle, probably as electrons drifted into a level that the hole pulls down. So every functional's value may include some or all of that transfer, and a measured line may be split, or lie higher. ", "binding_energy_eV": {"r²SCAN": 691.43, "HSE06": 691.67, "PBEsol": 691.34}, "shifts": [{"from": "free ClF3's F bonded to Cl (the one at 692.35 eV in r²SCAN, 1.71 Å from its heavy neighbour)", "eV": {"r²SCAN": -0.92, "HSE06": -0.57, "PBEsol": -1.1}, "initial-state_part_in_r²SCAN_eV": 1.18, "final-state_part_in_r²SCAN_eV": -2.1}], "in_r²SCAN": {"bader_charge_without_and_with_the_hole_e": [-0.43, 0.08], "species'_gain_of_bader_electrons_with_the_hole": 0.4, "correction_for_the_hole's_images_already_included_eV": 2.73}}, {"line": "Zn 2p3/2", "atom": "Zn5", "which_is": "surface Zn bonded to 3 O, and to F of the species", "atoms_like_it_with_itself": 1, "bond_lengths_ang": {"O": [1.91, 1.95, 2.03], "species F": [1.97]}, "height_over_the_clean_face's_outermost_heavy_atom_ang": -1.8, "binding_energy_eV": {"r²SCAN": 1027.67, "HSE06": 1027.82, "PBEsol": 1027.49}, "shifts": [{"from": "the substrate's own line", "eV": {"r²SCAN": 0.51, "HSE06": 0.52, "PBEsol": 0.49}, "initial-state_part_in_r²SCAN_eV": 0.29, "final-state_part_in_r²SCAN_eV": 0.22}], "in_r²SCAN": {"bader_charge_without_and_with_the_hole_e": [1.32, 1.91], "correction_for_the_hole's_images_already_included_eV": 2.56}}], "agreement_of_the_functionals": {"shifts_whose_sign_they_agree_on": 5, "shifts_whose_sign_they_disagree_on": 0, "their_mean_span": "0.25 eV, or 11% of the shifts' mean size"}, "clean_face's_top_atoms'_binding_energies_in_r²SCAN_eV": ["Zn bonded to 3 O, 3.0 Å deep: 1027.48", "Zn bonded to 3 O, 1.9 Å deep: 1028.13"], "structure": {"about": "In Å, with z along the outward normal. The atoms with lines are numbered, and the rest of the species and the slab's nearest atoms follow.", "cell_ang": [[10.829, 0.0, 0.0], [0.318, 10.751, 0.0], [0.0, 0.0, 24.0]], "atoms": ["F1 0.00 0.00 0.00", "Cl2 -0.74 1.87 0.37", "F3 -0.77 1.64 2.03", "F4 -1.49 3.37 0.50", "Zn5 -0.92 0.07 -1.73", "O -2.80 0.01 -2.09", "O 0.45 -1.09 -2.51", "O -0.71 2.09 -1.73", "Ga -1.75 3.58 -2.21", "O -1.10 5.17 -1.56", "O 1.29 4.02 0.03", "Ga -3.29 -1.72 -1.78", "Ga -0.05 -1.40 -4.26", "O -1.95 -2.76 -2.75", "O 0.00 0.41 -4.76", "Zn 1.38 -2.51 -1.38", "In 0.68 2.14 -3.65", "Zn 2.41 -0.20 -2.27", "Ga 0.78 5.24 -1.16", "O 2.11 1.63 -2.21", "In -3.56 1.30 -3.62", "O -3.46 3.04 -2.38"]}, "run_times": ["the ground state of a slab in VASP, in PBEsol and then r²SCAN and then HSE06, with its answer to a field (97 atoms): 1,941 s on 16 vCPUs (AMD EPYC).", "a core hole of a slab in VASP, in PBEsol and then r²SCAN and then HSE06, 5 runs (97 atoms): 897 to 1,970 s each on 16 vCPUs (AMD EPYC, Intel Xeon)."]}